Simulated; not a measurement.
{"material": "amorphous La₅₄Al₄₆ oxide", "family": "amorphous high-κ oxides", "design": {"base": "La", "second": "Al", "second_percent": 46, "third": null, "third_percent": 0, "fourth": null, "fourth_percent": 0, "nitrogen": 0}, "nominal_atomic_percent": {"Al": 18.4, "La": 21.6, "O": 60.0}, "method": "One cell of this glass, which learned potentials quenched from the melt and DFT then relaxed. One cell's values scatter about the glass's. Springs kept the hot anions from pairing. So fast a quench leaves more disorder than a real glass has, and the composition may really crystallise or unmix. VASP then calculated the cells in r²SCAN+rVV10 at one k-point, without spin. A cell counts as relaxed if no force is over 0.15 eV/Å. A learned potential proposes how the ions follow a strain or a field, and directions in which it slides are pinned. That can leave one cell's modulus a fifth too high. The moduli are Voigt's averages, an upper bound. Neighbours are counted within 1.32 times the cation's usual distance to its three nearest anions, and their means are over the cations. The mean bond length averages each kind of bond's median. The formation energy is from the elements' crystals and molecules, whose runs had their own cutoff and k-meshes, with no correction. The electrons' responses are plain r²SCAN's. The spectrum is of independent electrons on a finer mesh, with the empty bands raised by HSE06's shift. Tauc's line is fitted where α is 30,000 to 200,000 per cm, and no gap is given where it ends well below the cells' lowest transitions. The index is at 633 nm, from ε∞ in a finite field, with that spectrum's dispersion.", "check_against_measurements": {"summary": "Against measurements on dense films and bulk glasses of oxides and oxynitrides, this method's mean error, and its root-mean-square error in a change, were: density 1% low and 5% (45 cases); Young's modulus 18% low and 21% (29 cases); index 1% high and 3% (34 cases); dielectric constant κ 3% low and 37% (76 cases); Tauc gap 13% low and 23% (31 cases, and 1 with no value). Over amorphous materials of all sorts, they were 1% high and 2% for 50 bond lengths, and 1% high and 13% for 53 coordination numbers. No formation energy or thermal conductivity was compared.", "properties": {"density": {"bar": "met", "least_change_taken_as_resolved": "12%"}, "Young's modulus": {"bar": "missed, with an error in a change of 21% (23% among films), against a bar of 11% and 64% for predicting no change", "least_change_taken_as_resolved": "26%"}, "refractive index": {"bar": "missed, with an error in a change of 4.1% among films, against a bar of 3.5% and 19% for predicting no change", "least_change_taken_as_resolved": "7%"}, "dielectric constant κ": {"bar": "missed, with an error in a change of 37% (45% among films), against a bar of 15% and 90% for predicting no change", "least_change_taken_as_resolved": "57%"}, "Tauc gap": {"bar": "missed, with an error in a change of 23%, against a bar of 9% and 39% for predicting no change", "least_change_taken_as_resolved": "26%"}, "mean bond length": {"bar": "missed, with an error in a change of 2.7% among films, against a bar of 2% and 22% for predicting no change", "least_change_taken_as_resolved": "4%"}, "mean coordination number": {"bar": "missed, with an error in a change of 13% (15% among films), against a bar of 10% and 69% for predicting no change", "least_change_taken_as_resolved": "17%"}}}, "known_limit": "In the comparison with measurements, five of nine films with much La or Zr had a calculated κ of 1.6 to 1.8 times the measured one, though two of LaLuO₃ had a third too little. So a rise in κ that comes from adding either may not be real.", "atoms_in_the_cell": {"Al": 18, "La": 22, "O": 60}, "density_g_per_cm3": 4.981, "youngs_modulus_gpa": 87.67, "mean_coordination": 5.4, "mean_bond_length_angstrom": 2.229, "formation_energy_ev_per_atom": -3.519, "static_dielectric_constant": 17.762, "refractive_index": 1.886, "tauc_gap_ev": 5.712, "bulk_modulus_gpa": 81.188, "shear_modulus_gpa": 33.208, "electronic_dielectric_constant": 3.473, "hse06_gap_between_levels_at_gamma_ev": 5.15, "failures": [], "structure_from_the_learned_potential": {"cubic_cell_side_angstrom": 11.465, "positions_angstrom": {"Al": [[0.314, 1.314, 10.155], [1.929, 7.572, 0.352], [9.221, 7.383, 5.492], [6.972, 5.68, 3.98], [2.115, 4.626, 7.929], [4.075, 10.573, 6.649], [0.044, 3.472, 6.097], [11.393, 8.834, 2.077], [2.599, 8.311, 3.314], [8.674, 1.448, 10.873], [8.673, 7.552, 2.463], [2.535, 3.2, 10.456], [11.277, 7.648, 9.917], [4.357, 10.897, 3.928], [10.226, 10.202, 11.392], [0.284, 0.549, 7.272], [10.15, 5.809, 7.334], [6.917, 5.562, 7.157]], "La": [[7.869, 11.149, 2.034], [7.285, 4.429, 0.987], [2.444, 10.167, 9.562], [10.889, 10.957, 4.484], [8.642, 2.377, 7.888], [0.527, 5.653, 3.442], [1.574, 11.399, 1.447], [4.26, 6.299, 9.604], [9.879, 9.688, 8.012], [4.769, 1.216, 0.767], [1.462, 8.123, 6.631], [6.426, 10.604, 9.707], [2.393, 2.076, 4.452], [5.095, 2.398, 7.999], [5.685, 8.234, 1.256], [3.803, 5.275, 5.495], [11.028, 4.462, 10.871], [6.305, 2.451, 4.319], [9.989, 2.665, 2.868], [7.95, 6.888, 10.107], [3.938, 4.953, 1.725], [7.314, 10.711, 5.682]], "O": [[6.987, 3.915, 7.68], [7.686, 9.962, 7.934], [5.975, 0.241, 3.563], [8.41, 2.053, 1.043], [4.405, 2.968, 5.445], [5.408, 3.133, 2.002], [8.344, 6.819, 4.085], [10.368, 6.505, 8.914], [0.61, 8.771, 8.868], [10.002, 0.445, 7.596], [6.257, 6.509, 8.441], [5.663, 6.152, 2.914], [2.506, 7.212, 4.684], [0.098, 11.189, 10.866], [10.955, 3.916, 4.522], [6.382, 8.485, 10.582], [6.067, 10.799, 0.648], [6.203, 5.51, 5.549], [10.172, 2.091, 10.12], [10.388, 4.086, 7.302], [8.514, 6.38, 6.853], [8.004, 6.731, 1.098], [3.88, 4.419, 7.892], [4.069, 2.399, 10.19], [2.55, 4.38, 3.586], [6.987, 1.422, 6.399], [2.868, 4.755, 11.201], [8.777, 11.14, 11.052], [7.643, 8.967, 2.537], [0.4, 1.156, 3.156], [8.745, 4.714, 10.638], [3.202, 11.219, 11.392], [7.325, 1.566, 9.724], [9.332, 9.12, 5.629], [5.582, 5.83, 0.028], [7.765, 4.171, 3.421], [10.441, 7.497, 2.568], [2.151, 6.37, 7.934], [0.401, 10.407, 6.546], [3.185, 9.314, 7.472], [1.368, 3.706, 9.19], [10.319, 10.201, 1.742], [5.213, 9.993, 5.429], [10.997, 4.396, 1.73], [3.243, 0.022, 5.34], [9.931, 8.682, 10.515], [1.328, 2.18, 11.332], [8.934, 0.627, 4.035], [1.041, 9.292, 3.38], [0.946, 9.011, 0.671], [3.902, 9.41, 2.976], [0.646, 6.636, 11.05], [3.412, 0.706, 2.766], [10.833, 6.708, 5.929], [0.366, 1.732, 6.0], [3.278, 8.057, 10.847], [1.188, 0.788, 8.714], [4.697, 11.44, 8.073], [2.371, 7.083, 1.996], [1.636, 4.157, 6.297]]}}, "structure_relaxed_by_dft": {"cubic_cell_side_angstrom": 11.449, "positions_angstrom": {"Al": [[0.32, 1.315, 10.133], [1.919, 7.57, 0.345], [9.211, 7.371, 5.472], [6.959, 5.672, 3.973], [2.113, 4.61, 7.918], [4.081, 10.547, 6.647], [0.049, 3.462, 6.094], [11.368, 8.825, 2.076], [2.589, 8.307, 3.309], [8.665, 1.453, 10.859], [8.652, 7.552, 2.462], [2.535, 3.191, 10.436], [11.246, 7.633, 9.898], [4.355, 10.883, 3.929], [10.215, 10.185, 11.368], [0.292, 0.547, 7.256], [10.136, 5.8, 7.318], [6.914, 5.557, 7.136]], "La": [[7.87, 11.142, 2.028], [7.282, 4.416, 0.983], [2.436, 10.162, 9.547], [10.874, 10.944, 4.486], [8.646, 2.38, 7.893], [0.523, 5.647, 3.434], [1.56, 11.382, 1.453], [4.262, 6.305, 9.582], [9.874, 9.671, 8.0], [4.764, 1.201, 0.784], [1.455, 8.12, 6.623], [6.418, 10.595, 9.696], [2.385, 2.081, 4.443], [5.111, 2.396, 7.994], [5.665, 8.251, 1.264], [3.79, 5.275, 5.489], [11.025, 4.458, 10.862], [6.301, 2.446, 4.317], [9.964, 2.67, 2.891], [7.923, 6.876, 10.089], [3.928, 4.961, 1.709], [7.301, 10.674, 5.687]], "O": [[6.998, 3.917, 7.68], [7.674, 9.91, 7.938], [5.966, 0.24, 3.56], [8.396, 2.049, 1.047], [4.403, 2.965, 5.444], [5.382, 3.136, 1.999], [8.32, 6.81, 4.073], [10.335, 6.506, 8.893], [0.609, 8.756, 8.858], [9.993, 0.442, 7.572], [6.241, 6.508, 8.408], [5.648, 6.142, 2.911], [2.486, 7.203, 4.675], [0.105, 11.169, 10.835], [10.944, 3.925, 4.526], [6.348, 8.471, 10.559], [6.065, 10.766, 0.656], [6.188, 5.485, 5.536], [10.162, 2.088, 10.101], [10.371, 4.074, 7.293], [8.505, 6.367, 6.828], [7.977, 6.733, 1.1], [3.874, 4.402, 7.913], [4.073, 2.383, 10.196], [2.559, 4.378, 3.578], [6.998, 1.412, 6.402], [2.844, 4.758, 11.171], [8.769, 11.13, 11.026], [7.618, 8.964, 2.555], [0.386, 1.152, 3.144], [8.742, 4.7, 10.631], [3.198, 11.19, 11.388], [7.307, 1.58, 9.724], [9.324, 9.11, 5.616], [5.588, 5.784, 11.445], [7.754, 4.162, 3.421], [10.418, 7.492, 2.58], [2.152, 6.352, 7.889], [0.426, 10.392, 6.535], [3.198, 9.287, 7.476], [1.356, 3.686, 9.171], [10.29, 10.186, 1.733], [5.208, 9.949, 5.421], [10.981, 4.384, 1.73], [3.259, 0.028, 5.342], [9.904, 8.67, 10.489], [1.328, 2.175, 11.32], [8.913, 0.64, 4.03], [1.038, 9.29, 3.373], [0.933, 9.007, 0.665], [3.895, 9.404, 2.975], [0.635, 6.632, 11.034], [3.402, 0.716, 2.767], [10.827, 6.704, 5.915], [0.361, 1.726, 5.98], [3.27, 8.059, 10.826], [1.202, 0.793, 8.694], [4.703, 11.421, 8.069], [2.372, 7.086, 1.988], [1.647, 4.131, 6.285]]}}, "run_times": ["melt and quench on the learned potential PET-MAD-S 1.6 (with VASP's single points, to correct its pressure), 6 runs (100 atoms): 6,415 to 7,854 s each on 4 vCPUs (AMD EPYC, Intel Xeon).", "r²SCAN+rVV10 relaxation in VASP, 6 runs (100 atoms): 487 to 1,734 s each on 16 vCPUs (AMD EPYC).", "r²SCAN response to a field in VASP, 4 runs (100 atoms): 1,866 to 3,140 s each on 16 vCPUs (AMD EPYC, Intel Xeon).", "r²SCAN+rVV10 force constants in VASP, 4 runs (100 atoms): 800 to 1,309 s each on 16 vCPUs (AMD EPYC).", "r²SCAN+rVV10 elastic constants in VASP, 6 runs (100 atoms): 1,202 to 2,981 s each on 16 vCPUs (AMD EPYC).", "HSE06 levels in VASP, 4 runs (100 atoms): 283 to 625 s each on 16 vCPUs (AMD EPYC, Intel Xeon).", "r²SCAN optical spectrum in VASP, 4 runs (100 atoms): 892 to 1,790 s each on 16 vCPUs (AMD EPYC)."]}